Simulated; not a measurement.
{"series": "Cu(cod)* → Cu(cyclo[CH2CH2CHCHCH2CHCHCH])* + H* (cod is 1,5-cyclooctadiene, C8H12), on the clean faces of conductors", "what_changes": "the face", "about": "These values are gathered from the members' own records, and the series may have further members that aren't given here. A pair of members is compared in the methods that have both. The methods disagree on it if two put it in opposite orders, each by more than any stated margin, and it's otherwise too close to tell if one is within that margin. Signs are counted likewise. A percentage is null where the mean size is within the margin. Agreement between methods doesn't show that they're right.", "quantities": [{"quantity": "the reaction's energy, in eV", "methods_and_checks": ["Plane-wave PAW DFT. rev-vdW-DF2 made the structures and vibrations, from starts that learned potentials proposed, and r²SCAN+rVV10, optB88-vdW and RPBE are single points on those structures. optB88-vdW is close kin to rev-vdW-DF2, so their agreement shows little, and RPBE has no dispersion, so it binds large fragments too weakly. A star marks what is adsorbed. Each fragment is alone in its cell on a clean face, where a film that grows is crowded and rough. Energies are electronic, with no zero-point energy unless they say so. Against 9 binding energies of H, O and small molecules on Ru, Rh and Ir, derived from measurements, the mean absolute error was 0.33 eV (29% of the mean size) in rev-vdW-DF2, 0.49 (43%) in r²SCAN+rVV10, 0.33 (29%) in optB88-vdW and 0.29 (25%) in RPBE. In rev-vdW-DF2, all of them were too strong. RPBE's error is mostly that of NH₃ and two alkanes, which it binds too weakly or not at all. In rev-vdW-DF2, 7 differences between them of over 0.2 eV (0.61 on average) were 25% off, and 100% had the right sign. So rev-vdW-DF2 missed our pass mark (0.2 eV and 25%, with differences under 50% off and 85% right in sign). Trends between faces are barely tested. No measured case had a halogen, a precursor or a large ligand, or was on Mo or a compound. In all 26 whole reactions that were checked against tabulated enthalpies (of metal halides, carbonyls and RuO₄), all four methods put the way from the gaseous precursor to the film too far uphill, by a mean 1.6 to 1.9 eV a molecule (47% to 57% of the mean size). Their spread doesn't show this error, and how it's shared among the steps is unknown."], "members": [{"member": "Cu(111)", "rev-vdW-DF2": 0.87, "r²SCAN+rVV10": 0.77, "optB88-vdW": 0.91, "RPBE": 1.0}, {"member": "η₂-CuAl(001)", "rev-vdW-DF2": 0.27, "r²SCAN+rVV10": 0.5, "optB88-vdW": 0.08, "RPBE": 0.35}, {"member": "θ-CuAl₂(001)", "rev-vdW-DF2": 0.14, "r²SCAN+rVV10": 0.26, "optB88-vdW": 0.06, "RPBE": 0.19}, {"member": "θ-CuAl₂(101)", "rev-vdW-DF2": 0.07, "r²SCAN+rVV10": -0.12, "optB88-vdW": 0.07, "RPBE": 0.27}], "agreement": {"margin": 0.05, "all methods but RPBE": {"on_each_member's_sign": {"agree": 3, "disagree": 1}, "on_each_pair's_order": {"agree": 3, "disagree": 0, "too_close_to_tell": 3}}, "all methods": {"on_each_member's_sign": {"agree": 3, "disagree": 1}, "on_each_pair's_order": {"agree": 3, "disagree": 1, "too_close_to_tell": 2}}, "r²SCAN+rVV10 against rev-vdW-DF2": {"on_each_member's_sign": {"agree": 3, "disagree": 1}, "on_each_pair's_order": {"agree": 6, "disagree": 0}, "mean_difference": 0.015, "mean_absolute_difference_as_percent_of_the_mean_size": 47.4, "mean_absolute_difference_in_changes_between_members_as_percent_of_their_mean_size": 58.5}, "optB88-vdW against rev-vdW-DF2": {"on_each_member's_sign": {"agree": 4, "disagree": 0}, "on_each_pair's_order": {"agree": 3, "disagree": 0, "too_close_to_tell": 3}, "mean_difference": -0.0575, "mean_absolute_difference_as_percent_of_the_mean_size": 23.0, "mean_absolute_difference_in_changes_between_members_as_percent_of_their_mean_size": 30.4}, "RPBE against rev-vdW-DF2": {"on_each_member's_sign": {"agree": 4, "disagree": 0}, "on_each_pair's_order": {"agree": 5, "disagree": 1}, "mean_difference": 0.115, "mean_absolute_difference_as_percent_of_the_mean_size": 34.1, "mean_absolute_difference_in_changes_between_members_as_percent_of_their_mean_size": 19.8}}}, {"quantity": "the barrier, as the rise from the reactants to the highest of them, the top and the products, in eV", "methods_and_checks": ["Plane-wave PAW DFT. rev-vdW-DF2 made the structures and vibrations, from starts that learned potentials proposed, and r²SCAN+rVV10, optB88-vdW and RPBE are single points on those structures. optB88-vdW is close kin to rev-vdW-DF2, so their agreement shows little, and RPBE has no dispersion, so it binds large fragments too weakly. A star marks what is adsorbed. Each fragment is alone in its cell on a clean face, where a film that grows is crowded and rough. Energies are electronic, with no zero-point energy unless they say so. Against 15 barriers of small molecules on Ru, Rh, Ir and NiAl, derived from measurements (three are those of functionals that match molecular beams, one of them RPBE), the mean absolute error was 0.41 eV (46% of the mean size) in rev-vdW-DF2, 0.50 (55%) in r²SCAN+rVV10, 0.35 (39%) in optB88-vdW and 0.16 (18%) in RPBE. On average rev-vdW-DF2 put the 7 from the gas 0.56 eV (77%) too low, the 5 splittings on the surface 0.29 eV (31%) too low and the 3 recombinations 0.28 eV (22%) too high. In rev-vdW-DF2, 29 differences between them of over 0.2 eV (0.87 on average) were 58% off, and 86% had the right sign. So rev-vdW-DF2 missed our pass mark (0.2 eV and 25%, with differences under 50% off and 85% right in sign). RPBE met it. Trends between faces are barely tested. No measured case had a halogen, a precursor or a large ligand, or was on Mo or a silicide. In all 26 whole reactions that were checked against tabulated enthalpies (of metal halides, carbonyls and RuO₄), all four methods put the way from the gaseous precursor to the film too far uphill, by a mean 1.6 to 1.9 eV a molecule (47% to 57% of the mean size). Their spread doesn't show this error, and how it's shared among the steps is unknown."], "members": [{"member": "Cu(111)", "rev-vdW-DF2": 1.35, "r²SCAN+rVV10": 1.34, "optB88-vdW": 1.41, "RPBE": 1.51}, {"member": "η₂-CuAl(001)", "rev-vdW-DF2": 1.1, "r²SCAN+rVV10": 1.27, "optB88-vdW": 1.03, "RPBE": 1.06}, {"member": "θ-CuAl₂(001)", "rev-vdW-DF2": 1.26, "r²SCAN+rVV10": 1.54, "optB88-vdW": 1.27, "RPBE": 1.15}, {"member": "θ-CuAl₂(101)", "rev-vdW-DF2": 0.9, "r²SCAN+rVV10": 0.88, "optB88-vdW": 0.98, "RPBE": 1.26}], "agreement": {"margin": 0.05, "all methods but RPBE": {"on_each_member's_sign": {"agree": 4, "disagree": 0}, "on_each_pair's_order": {"agree": 4, "disagree": 1, "too_close_to_tell": 1}}, "all methods": {"on_each_member's_sign": {"agree": 4, "disagree": 0}, "on_each_pair's_order": {"agree": 3, "disagree": 3}}, "r²SCAN+rVV10 against rev-vdW-DF2": {"on_each_member's_sign": {"agree": 4, "disagree": 0}, "on_each_pair's_order": {"agree": 5, "disagree": 1}, "mean_difference": 0.105, "mean_absolute_difference_as_percent_of_the_mean_size": 10.4, "mean_absolute_difference_in_changes_between_members_as_percent_of_their_mean_size": 71.5}, "optB88-vdW against rev-vdW-DF2": {"on_each_member's_sign": {"agree": 4, "disagree": 0}, "on_each_pair's_order": {"agree": 5, "disagree": 0, "too_close_to_tell": 1}, "mean_difference": 0.02, "mean_absolute_difference_as_percent_of_the_mean_size": 4.8, "mean_absolute_difference_in_changes_between_members_as_percent_of_their_mean_size": 33.1}, "RPBE against rev-vdW-DF2": {"on_each_member's_sign": {"agree": 4, "disagree": 0}, "on_each_pair's_order": {"agree": 4, "disagree": 2}, "mean_difference": 0.0925, "mean_absolute_difference_as_percent_of_the_mean_size": 14.5, "mean_absolute_difference_in_changes_between_members_as_percent_of_their_mean_size": 106.6}}}]}